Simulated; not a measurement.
{"formula": "SrTe", "space_group": "Fm-3m", "property": "the elastic constants, and the bulk, shear and Young's moduli", "method": {"name": "small strains, starting from the crystal as relaxed in revTPSS", "program": "VASP 6.6.1", "run_in": "revTPSS", "as_run": ["VASP strained the relaxed crystal, in revTPSS."], "in_general": "The cell is strained slightly along each independent direction, its atoms are relaxed, and the elastic constants are read from the stresses, in the ground state's own method and magnetic order. The moduli are Hill's means for a dense polycrystal at 0 K. They say how a perfect crystal gives at first, and nothing of when it yields or breaks. Our DFT code, VASP or ABINIT gives the forces and stresses, and our own scripts fit the constants to them. Outside our DFT code they also relax the atoms, and they correct VASP's stress for its cutoff."}, "notes": ["VASP strained the relaxed crystal, in revTPSS."], "structure": {"cell": {"a": 6.692}, "sites": [["Sr", "4a", 0, 0, 0], ["Te", "4b", 0.5, 0.5, 0.5]], "relaxed_in": "revTPSS", "starting_structure": "a calculated one from the Materials Project"}, "values": {"bulk_modulus_in_GPa": 33, "shear_modulus_in_GPa": 21, "Young's_modulus_in_GPa": 53}, "notes_on_the_results": {"notes": ["Elastic constants in GPa (atoms relaxed under strains of about 1%): C₁₁ = 81.1, C₁₂ = 9.6, C₄₄ = 14.9.", "A polycrystal, by Hill's mean: bulk modulus 33.4 GPa, shear modulus 21.3 GPa, Young's modulus 52.7 GPa, Poisson's ratio 0.24."]}, "run_times": {"this_calculation": ["The learned potential PET-OMat, finite-difference Hessian to precondition DFT's relaxation, 2 runs (2 atoms): 1 s each on 4 vCPUs (AMD EPYC).", "VASP, revTPSS relaxation in a fixed cell for the elastic constants, 2 runs (2 atoms, 6×6×6 k-mesh, 1 step): 41 to 49 s each on 4 vCPUs (AMD EPYC).", "Together these used 6.1 vCPU-minutes."]}}